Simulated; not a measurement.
{"material": "amorphous Ta₇₃Ti₁₇Si₁₀ oxide", "nominal_atomic_percent": {"O": 70.28, "Si": 2.97, "Ta": 21.69, "Ti": 5.05}, "how_its_cells_were_made": "The learned potential PET-MAD-S 1.6 cooled 6 melts of about 101 atoms (starting temperature 4000 to 4500 K) at 88 to 99 K/ps, with its pressure corrected to DFT's, to 45% of their starting temperature, and then to 300 K in a few ps. VASP, in r²SCAN+rVV10 without spin, then relaxed each glass's atoms and volume at 0 K. Springs kept the hot anions from pairing. So fast a quench leaves more disorder than a real glass has, and the composition may really crystallise or unmix.", "cell": "Number 2 of 6. One cell's values scatter about the glass's.", "atoms_in_the_cell": {"O": 71, "Si": 3, "Ta": 22, "Ti": 5}, "structure": {"method": "A learned potential's quench, last relaxed in r²SCAN+rVV10 by our DFT code.", "cubic_cell_side_angstrom": 11.026, "positions_angstrom": {"O": [[5.25, 10.95, 10.53], [6.2, 9.64, 7.05], [1.6, 2.22, 3.55], [8.71, 5.78, 0.3], [6.43, 0.28, 1.88], [0.39, 5.92, 6.79], [3.84, 4.24, 7.65], [0.32, 0.3, 2.1], [1.14, 8.83, 2.18], [0.15, 5.11, 0.93], [0.13, 1.9, 6.03], [9.56, 1.27, 9.76], [1.11, 2.13, 0.82], [9.44, 8.68, 8.73], [6.61, 9.04, 4.45], [1.38, 8.24, 4.98], [5.45, 6.08, 2.06], [9.67, 6.31, 8.91], [1.84, 8.53, 9.81], [10.85, 10.48, 10.59], [7.45, 4.3, 5.13], [10.99, 10.44, 4.69], [6.62, 2.55, 7.44], [1.76, 0.87, 9.12], [5.76, 3.14, 1.55], [1.26, 3.27, 8.03], [4.86, 3.33, 5.29], [5.11, 6.64, 4.83], [9.57, 3.11, 0.6], [1.78, 4.24, 5.44], [3.0, 4.62, 0.52], [8.26, 0.19, 7.91], [6.92, 2.01, 10.28], [2.24, 10.72, 6.53], [9.02, 9.45, 2.77], [8.96, 0.59, 1.48], [8.93, 3.37, 8.03], [9.88, 2.04, 3.54], [2.79, 6.34, 6.11], [10.96, 10.92, 7.58], [9.13, 4.73, 2.65], [0.7, 4.74, 3.39], [4.17, 1.77, 8.78], [10.45, 7.9, 0.24], [4.85, 7.16, 7.49], [3.9, 1.75, 3.03], [7.02, 7.34, 9.65], [4.89, 0.71, 6.32], [6.56, 5.14, 7.92], [2.41, 10.58, 0.49], [1.99, 5.96, 9.06], [3.37, 4.42, 2.91], [2.02, 6.98, 0.63], [3.85, 8.75, 5.63], [2.57, 10.67, 3.31], [8.6, 6.1, 6.42], [9.96, 4.23, 5.35], [8.37, 0.18, 4.79], [5.54, 4.91, 10.41], [3.8, 10.01, 8.57], [8.32, 9.34, 10.81], [10.32, 6.71, 4.55], [4.18, 8.42, 2.85], [3.73, 1.63, 0.53], [9.02, 8.68, 6.21], [2.84, 2.13, 6.2], [0.5, 8.35, 7.33], [2.14, 6.7, 3.24], [4.13, 7.1, 10.06], [6.61, 8.5, 1.73], [7.6, 6.79, 3.63]], "Si": [[4.18, 7.17, 6.02], [9.61, 4.65, 1.09], [2.54, 7.08, 10.1]], "Ta": [[5.62, 6.33, 9.07], [4.72, 2.48, 7.09], [1.06, 6.11, 4.83], [3.43, 0.28, 9.89], [0.9, 9.11, 0.33], [8.72, 5.5, 4.32], [8.9, 7.4, 10.29], [2.27, 1.08, 1.95], [5.71, 1.4, 0.62], [7.77, 9.92, 1.45], [2.06, 4.85, 7.51], [5.88, 7.58, 3.29], [3.36, 3.05, 4.24], [0.06, 3.03, 4.53], [2.48, 8.84, 3.5], [9.84, 0.09, 3.41], [1.79, 5.38, 1.8], [7.61, 9.81, 5.8], [8.0, 1.9, 8.72], [1.44, 1.42, 7.31], [9.98, 7.24, 7.28], [4.83, 4.66, 1.1]], "Ti": [[7.84, 4.42, 6.9], [4.42, 10.09, 6.86], [10.39, 1.44, 0.56], [9.81, 10.53, 8.91], [0.79, 9.68, 6.18]]}}, "density": {"method": "The volume that VASP's r²SCAN+rVV10 gave after the learned potential's quench.", "known_error": "It was 4% from the measured density (root mean square) in 45 oxide glasses and dense films.", "g_per_cm3": 6.74}, "thermal_conductivity": {"method": "Calculated by the harmonic theory of Allen and Feldman, in r²SCAN+rVV10 without spin, by our plane-wave PAW DFT code. That relaxed the cell's atoms again at its volume, to 0.003 eV/Å, and found its force constants by perturbation theory, at 500 eV and Γ. They were interpolated to 4×4×4 wavevectors, with the long-ranged forces of the Born charges. A mode's diffusivity sums its couplings to the others by the heat flux, and we gave that sum's delta function a Gaussian's standard deviation of 1.2 meV, which is four spacings of the lower half of the modes. The modes have Bose–Einstein statistics, and the structure is frozen at every temperature. Anharmonicity, the long free paths of sound waves, any electrons' heat and a film's interfaces are left out.", "known_error": "It usually reads low, and it failed its check on films. For about 55 bulk oxide glasses at room temperature, it gave a median 0.8 of the measured value, and 0.65 to 1.1 for eight in ten. About a quarter of those were measured as diffusivities, which we multiplied by our own heat capacities. For 19 oxide and nitride films the median was 0.8 too, but that range was 0.5 to 1.6, and it predicted the changes between one laboratory's films no better than assuming none. In–Zn and In–Ga–Zn oxides read 0.45 to 0.75, and no oxide of Hf or Zr could be checked. Other temperatures are nearly unchecked, and the cold values can be much lower still, as Si₃N₄'s was at 100 K.", "at_300_k_w_per_m_k": 0.674, "along_x_y_and_z_at_300_k_w_per_m_k": [0.659, 0.698, 0.665], "by_temperature_w_per_m_k": {"100 K": 0.343, "150 K": 0.466, "200 K": 0.556, "250 K": 0.624, "300 K": 0.674, "400 K": 0.742, "500 K": 0.782, "600 K": 0.808}}, "dielectric_response": {"method": "Perturbation theory in r²SCAN+rVV10 by our DFT code, on a shifted 2×2×2 mesh, with the ions' part from the harmonic modes at Γ. One soft mode can dominate that part in a cell.", "known_error": "These weren't themselves checked against measurements. In 356 oxide cells both constants were a median 2% above those of a method in VASP, whose static constant erred by about 25% against measured oxides. That one was 1.6 to 1.8 times too high for five of nine films with much La or Zr, and only 0.4 to 0.6 of the four highest measured constants, those of Nb₂O₅, SrTa₂O₆, LaLuO₃ and a bismuth borate.", "electronic_dielectric_constant": 4.31, "static_dielectric_constant": 20.3, "mean_born_charges_e": {"O": -2.45, "Si": 4.22, "Ta": 6.21, "Ti": 4.97}}, "run_times": ["r²SCAN+rVV10 relaxation, perturbation theory with a field and Allen–Feldman sums in our DFT code (101 atoms): 665 s on 16 vCPUs (AMD EPYC)."]}